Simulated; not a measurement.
{"formula": "CuIn4SbS8", "space_group": "R3m", "property": "relaxed structure and formation energy", "method": {"name": "r²SCAN", "program": "dft", "known_error": "On compounds other than oxides and halides in our tests, it missed measured formation enthalpies by 0.06 eV per atom and volumes by 1.6% on average. Its competing phases and elements may have used any of our builds. Put on one zero, their energies agreed within 0.13 meV per atom in nine of ten, but about one magnetic run in fifty ended in another state."}, "notes": ["A learned potential took the relaxation's first steps, and DFT finished it. No distortion of lower symmetry was looked for, except any that an order of spins or orbitals brings, so the crystal may be unstable against one.", "The values with spin–orbit coupling rest on a further run, with no atom moved. All the others leave it out.", "The hull is built from a list of measured and predicted phases of these elements, in the same method. Most of those were relaxed by a learned potential and then loosely by DFT, which in a few left the potential's cell as it was.", "In our tests the cohesive energies of 22 transition metals missed by 0.4 eV per atom on average, and a compound carries its elements' errors in proportion.", "A label such as In1 counts that element's sites, in the structure's order.", "Our list of phases has no other structure of this formula, so none was compared.", "r²SCAN puts Cu's and Ag's filled d levels too high, so such a compound's gap is typically 0.6 to 1.1 eV too narrow, and can close."], "caution": "Some of these results are doubtful; see the notes after them.", "values": {"formation_energy_eV_per_atom": -0.615, "energy_above_hull_meV_per_atom": 39, "cohesive_energy_eV_per_atom": 3.45, "band_gap_eV": 0.0, "states_at_fermi_level_per_eV_per_atom": 0.018, "unenhanced_sommerfeld_coefficient_mJ_per_K2_per_mol_of_atoms": 0.04, "density_g_per_cm3": 4.72, "volume_Å3_per_atom": 22.65, "magnetic_order": "none", "formation_energy_with_spin_orbit_eV_per_atom": -0.611, "band_gap_with_spin_orbit_eV": 0.0, "states_at_fermi_level_with_spin_orbit_per_eV_per_atom": 0.018, "dimensions_of_bonding": 3, "is_polar": true, "nearest_neighbours_Å": {"Cu–S": 2.37, "In–S": 2.47, "Sb–S": 2.67}, "neighbours": {"Cu": "4 S (3 at 2.37 and 1 at 2.38 Å) [CuS₄ tetrahedron]", "In1": "4 S (3 at 2.47 and 1 at 2.52 Å) [InS₄ tetrahedron]", "In2": "6 S at 2.61 to 2.69 Å [InS₆ octahedron, angles 83 to 94°]", "Sb": "6 S (3 at 2.67 and 3 at 2.78 Å) [SbS₆ octahedron, angles 83 to 93°]", "S1": "4 In (1 at 2.52 and 3 at 2.69 Å)", "S2": "1 Cu at 2.38 Å and 3 In at 2.61 Å", "S3": "1 Cu at 2.37 Å, 2 In at 2.62 Å and 1 Sb at 2.67 Å", "S4": "3 In (1 at 2.47 and 2 at 2.66 Å) and 1 Sb at 2.78 Å"}, "shortest_distances_of_other_pairs_Å": {"In–Sb": 3.64, "In–In": 3.66}, "lowest_mixture_of_other_formulas": [{"formula": "CuIn5S8", "space_group": "F-43m", "share_of_atoms": 0.5, "formation_energy_eV_per_atom": -0.738, "structure_is_from": "the Materials Project"}, {"formula": "InSbS3", "space_group": "Pnma", "share_of_atoms": 0.357, "formation_energy_eV_per_atom": -0.543, "structure_is_from": "the Materials Project"}, {"formula": "CuInS2", "space_group": "I-42d", "share_of_atoms": 0.143, "formation_energy_eV_per_atom": -0.64, "structure_is_from": "the Materials Project"}], "energy_above_that_mixture_meV_per_atom": 39}, "structure": {"cell": {"a": 7.677, "c": 18.635}, "sites": [["Cu", "3a", 0, 0, 0], ["In", "3a", 0, 0, 0.2478], ["In", "9b", 0.1744, 0.8256, 0.4564], ["Sb", "3a", 0, 0, 0.6308], ["S", "3a", 0, 0, 0.3829], ["S", "3a", 0, 0, 0.8722], ["S", "9b", 0.1666, 0.8334, 0.7108], ["S", "9b", 0.1738, 0.8262, 0.201]], "relaxed_in": "r²SCAN", "before_relaxation": {"source": "a calculated one from the Alexandria database", "space_group": "R3m", "cell": {"a": 7.75, "c": 18.769}, "sites": [["Cu", "3a", 0, 0, 0], ["In", "3a", 0, 0, 0.2475], ["In", "9b", 0.1747, 0.8253, 0.4559], ["Sb", "3a", 0, 0, 0.6303], ["S", "3a", 0, 0, 0.3832], ["S", "3a", 0, 0, 0.8719], ["S", "9b", 0.1668, 0.8332, 0.7104], ["S", "9b", 0.1747, 0.8253, 0.2013]]}}, "notes_on_the_results": {"notes": ["The states at the Fermi level are averaged over about 0.1 eV. The mesh of k-points doesn't resolve so few, so they and the Sommerfeld coefficient are only rough.", "Through its 4 S, Cu shares corners with 9 In and 3 Sb. Through its 4 S, In1 shares corners with 9 In (In–S–In 121 to 122°) and 3 Sb. Through its 6 S, In2 shares edges with 4 In and 2 Sb, and corners with 3 Cu and 3 In (In–S–In 121 to 122°). Through its 6 S, Sb shares edges with 6 In, and corners with 3 Cu and 3 In.", "The formation energy is relative to fcc Cu, tetragonal In, rhombohedral Sb and orthorhombic S₈.", "No lower state came from starting with parallel spins.", "Any gap is under 0.05 eV, as the valence and conduction bands touch or nearly do.", "With spin–orbit coupling any gap is at most 0.04 eV."]}, "run_times": {"relaxation_and_ground_state": ["The learned potential PET-MAD, first guess at the structure, which DFT may not use (14 atoms): 16 s on 4 vCPUs (AMD EPYC).", "r²SCAN single point, 4 runs (14 atoms): from 16 s (3×3×3 k-mesh, spin-polarised) to 37 s (5×5×5 k-mesh, spin-polarised, light settings) on 4 vCPUs (AMD EPYC), summing to 1.8 min.", "r²SCAN single point (14 atoms, 7×7×7 k-mesh): 13 s on 16 vCPUs (AMD EPYC).", "r²SCAN relaxation, 2 runs (14 atoms): 10 s (4×4×4 k-mesh, 5 steps) and 10 s (5×5×5 k-mesh, 4 steps) on 16 vCPUs (AMD EPYC).", "r²SCAN single point with band energies, 2 runs (14 atoms, 5×5×5 k-mesh): 23 s (bands at 102 k-points) and 32 s (bands at 280 k-points) on 16 vCPUs (AMD EPYC).", "r²SCAN single point with band energies (14 atoms, 5×5×5 k-mesh, bands at 25 k-points): 31 s on 4 vCPUs (AMD EPYC).", "r²SCAN single point with density of states (14 atoms, 4×4×4 k-mesh, 8×8×8 k-mesh for the density of states): 15 s on 16 vCPUs (AMD EPYC).", "r²SCAN+SOC single point with density of states (14 atoms, 4×4×4 k-mesh, 8×8×8 k-mesh for the density of states): 89 s on 16 vCPUs (AMD EPYC).", "r²SCAN+SOC single point with band energies (14 atoms, 4×4×4 k-mesh, bands at 10 k-points): 21 s on 16 vCPUs (AMD EPYC).", "Together these used 67 vCPU-minutes."]}}